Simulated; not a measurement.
{"formula": "Mn3O5(OH)", "space_group": "Cm", "property": "magnetic ground state among collinear orders", "method": {"name": "r²SCAN+U (U = 1.7 eV on Mn)", "program": "dft", "known_error": "On oxides and halides with a U in our tests, it told rightly whether a magnet has a net moment or is an antiferromagnet in 158 of 184, missed measured ordered moments by 0.3 μB on average, and gave an order to 10 of 11 that really have none. Its competing phases and elements may have used any of our builds. Put on one zero, their energies agreed within 0.13 meV per atom in nine of ten, but about one magnetic run in fifty ended in another state."}, "notes": ["The moments are spins alone, and a site's is that within a sphere whose radius is about 0.4 of its atom's shortest bond.", "A label such as Mn1 counts that element's sites, in the structure's order.", "In our tests on oxides, the gap in r²SCAN with a U missed measured ones by 0.5 eV on average, and was about as often too wide as too narrow."], "caution": "Some of these results are doubtful; see the notes after them.", "structure": {"cell": {"a": 14.408, "b": 2.873, "c": 4.488, "beta": 93.67}, "sites": [["Mn", "2a", 0, 0, 0], ["Mn", "2a", 0.3076, 0, 0.0398], ["Mn", "2a", 0.6538, 0, 0.5016], ["O", "2a", 0.1026, 0, 0.6941], ["O", "2a", 0.2125, 0, 0.3024], ["O", "2a", 0.421, 0, 0.8356], ["O", "2a", 0.5565, 0, 0.2171], ["O", "2a", 0.7621, 0, 0.8041], ["O", "2a", 0.8667, 0, 0.2729], ["H", "2a", 0.8539, 0, 0.4847]], "relaxed_in": "r²SCAN+U (U = 1.7 eV on Mn)", "starting_structure": "a calculated one from the Materials Project"}, "values": {"magnetic_order": "ferrimagnetic", "kind_of_order_is_decided_in_this_method": true, "net_moment_μB_per_formula_unit": 4.0, "magnetisation_T": 0.5, "site_moments_μB": {"Mn1": 3.26, "Mn2": 2.63, "Mn3": -2.41, "O3": -0.05}, "list_of_orders": [{"order": "the ground state's order (spins opposed in none of the Mn1–Mn1 pairs at 2.87 Å, none of the Mn1–Mn2 pairs at 3.14 Å, all of the Mn1–Mn3 pairs at 3.38 Å and all of the Mn2–Mn3 pairs at 3.44 Å)", "energy_meV_per_magnetic_atom": -17.1}, {"order": "parallel spins", "energy_meV_per_magnetic_atom": 0}, {"order": "spins opposed in all of the Mn1–Mn1 pairs at 2.87 Å, half of the Mn1–Mn2 pairs at 3.14 Å, half of the Mn1–Mn3 pairs at 3.38 Å and half of the Mn2–Mn3 pairs at 3.44 Å", "energy_meV_per_magnetic_atom": 0.5}]}, "ground_state": {"method": "r²SCAN+U", "program": "dft", "energy_above_hull_meV_per_atom": 17}, "notes_on_the_results": {"notes": ["By their coarse meshes of k-points, the list's energies can be several meV off.", "Spins are parallel out to 3.14 Å, and opposed in all of the Mn1–Mn3 pairs at 3.38 Å and in all of the Mn2–Mn3 pairs at 3.44 Å.", "This is the lowest state found from 31 collinear starts. The list's distances and energies, per Mn, are from rougher runs with fewer k-points, on one structure close to the final one. With the two compared states relaxed and with the full k-points, this state lies 8.6 meV per Mn below parallel spins. The list leaves out further states, from +11.6 up.", "The electrons with a U may settle in several states, and this is the lowest that a search found in this cell."]}}